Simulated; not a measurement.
{"formula": "Bi2S3", "space_group": "Pnma", "property": "point defect", "of": {"defect": "S vacancy", "site": ["S", "4c", 0.2141, 0.25, 0.3067]}, "method": {"name": "DD-RSH-CAM supercell at one k-point, with the atoms held where r²SCAN+rVV10 left them after a search in PBEsol, and corrected for its size", "program": "VASP 6.6.1, with our DFT code for the band gap and the permittivities, and pydefect 0.10.1 for the correction", "known_error": "Seven anion vacancies' levels were 0.2 eV from measured ones on average."}, "notes": ["Charges from +2 to 0 were calculated, in a supercell of 60 atoms whose images lie 11.1 Å apart. There, at one mean-value k-point, away from Γ, VASP relaxed nine defect structures with PBEsol, and then, with r²SCAN+rVV10, the best at each charge that the defect held. A relaxation stops, often at its first step in the second functional, once it is predicted to gain under 4 meV more in the first or 8 meV in the second, and that gain is counted. One that runs out of steps may have up to 50 meV left. The size correction (after Kumagai and Oba) uses a static permittivity of 19 to 95 by axis. Of three sites it is on the one that is lowest at a charge of +2, by 0.17 and 0.51 eV in PBEsol. Its other charges were started only there, and on another site its levels may differ.", "The remaining notes are on the crystal's structure and ground state.", "Without spin–orbit coupling, the gap in r²SCAN+rVV10 of a compound of Pb, Bi or Po can be far wider than the real one, as it is in PbTe and Bi₂Te₃.", "With spin–orbit coupling a gap in r²SCAN+rVV10 is usually too narrow, so it needn't be nearer the real one than the gap without."], "caution": "Some of these results are doubtful; see the notes after them.", "structure": {"cell": {"a": 11.361, "b": 3.987, "c": 11.076}, "sites": [["Bi", "4c", 0.0133, 0.25, 0.1743], ["Bi", "4c", 0.3393, 0.25, 0.9672], ["S", "4c", 0.0491, 0.25, 0.6286], ["S", "4c", 0.2141, 0.25, 0.3067], ["S", "4c", 0.3784, 0.25, 0.5572]], "relaxed_in": "r²SCAN+rVV10", "starting_structure": "a measured one from the Crystallography Open Database"}, "values": {"host_band_gap_eV": 1.93, "stable_charges": [2, 0], "further_charges_may_be_stable": true, "transition_levels": [{"charges": "+2/0", "above_valence_band_eV": 1.58, "below_conduction_band_eV": 0.35}]}, "ground_state": {"method": "r²SCAN+rVV10", "program": "our DFT code", "energy_above_hull_meV_per_atom": 0, "magnetic_order": "none"}, "notes_on_the_results": {"notes": ["VASP then ran DD-RSH-CAM on three of the defect's structures and on the perfect cell, with the atoms held. Those are the states that were stable in r²SCAN or might become so, and the hybrid hasn't tested any other charge. The valence-band top is the perfect cell's highest level, moved by r²SCAN's step from its k-point to the true top, and the gap of 1.9 eV is DD-RSH-CAM's by our DFT code. These values leave out spin–orbit coupling, which narrows the ground state's gap by 0.47 eV. DD-RSH-CAM's share of exact exchange falls from 100% at short range to 8% at long range, which is the inverse of the crystal's electronic permittivity, and is half way between at 0.4 Å.", "As the Fermi level rises through the gap, the defect's charge seems to go from +2 to 0. (+2/0) lies 1.58 eV above the valence-band top and 0.35 eV below the conduction-band bottom. It takes more than one electron at once (negative U), and there the charge +1 lies 0.34 eV higher by a hydrogen-like estimate. No negative state was found to be stable in the gap.", "Counting from the valence-band top, the study from r²SCAN+rVV10's energies, in HSE06's gap of 2.0 eV, has (+2/0) at 1.55 eV. That puts (+2/0) 0.44 eV below HSE06's conduction-band bottom.", "At a charge of +2, its 3 nearest Bi (at first 2.71 to 2.74 Å away) move about 0.35 Å outwards. At a charge of 0, its 3 nearest Bi (at first 2.71 to 2.74 Å away) move by up to 0.3 Å outwards and 0.5 Å inwards.", "No run was made at a negative charge, since the search stops where PBEsol shows no level of the defect's own for more electrons, so such a state isn't ruled out.", "The study in r²SCAN has these doubts, which the hybrid hasn't tested. With the Fermi level at the conduction-band bottom, Bi on S's site and a distant vacancy of Bi together cost 0.9 eV less, so there this vacancy may turn into such a pair. A separate search, for the crystal's doping limits, found this defect lower, with a formation energy at the valence-band top of 2.94 eV at a charge of −1 and 4.34 eV at −2, though perhaps on another site. So a stable charge or a level may be missing or wrong here.", "The remaining notes are on the crystal's structure and ground state.", "Only estimates put some other structures of this formula higher, so one may still be lower. They rest partly on a stored DFT result in ABINIT's r²SCAN, shifted by a fit to the scale of our DFT code's r²SCAN+rVV10, and partly on a structure that a learned potential relaxed, and DFT didn't."]}, "run_times": {"this_property": ["Our DFT code, r²SCAN DFPT permittivity and Born charges with their ground state (20 atoms, 32 k-points, 108-point k-mesh for the density and further k-points of its own for the field's response): 3.1 min on 16 vCPUs (AMD EPYC).", "Our DFT code, RPA@r²SCAN dielectric matrix at one q-point with its ground state (20 atoms, 2 k-points, 2,093 empty bands, 100 eV screening cutoff): 86 s on 16 vCPUs (AMD EPYC).", "Our DFT code, DD-RSH-CAM single point (20 atoms, 24 k-points): 59 s on 32 vCPUs (AMD EPYC).", "Our DFT code, DD-RSH-CAM's screened stand-in single point with band energies (20 atoms, 24 k-points, bands at 5 k-points): 2.9 min on 32 vCPUs (AMD EPYC).", "Our DFT code, r²SCAN single point, 2 runs (20 atoms): 8 s (20 k-points) and 15 s (90 k-points) on 4 vCPUs (AMD EPYC).", "Our DFT code, r²SCAN single point with band energies, 3 runs (20 atoms, 20 k-points): from 5 s (bands at 22 k-points) to 7 s (bands at 44 k-points) on 16 vCPUs (AMD EPYC), summing to 19 s.", "Our DFT code, r²SCAN single point with band energies, 3 runs (20 atoms): from 9 s (20 k-points, bands at 10 k-points) to 18 s (48 k-points, bands at 4 k-points) on 4 vCPUs (AMD EPYC), summing to 36 s.", "Our DFT code, HSE06 single point with band energies (20 atoms, 24 k-points, bands at 5 k-points): 73 s on 32 vCPUs (AMD EPYC).", "Our DFT code, r²SCAN DFPT Γ-point phonons, permittivity and Born charges with their ground state (20 atoms, 32 k-points, 108-point k-mesh for the density and further k-points of its own for the field's response): 1.8 min on 16 vCPUs (AMD EPYC).", "pydefect, finite-size charge corrections, 10 runs: 2 s each on 4 vCPUs (Intel Xeon), summing to 20 s.", "Its runs, timed or not, include those on the perfect crystal, and the semilocal search for the defect's structures."]}}